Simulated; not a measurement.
{"formula": "Ag0.492Rh0.508", "space_group": "Fm-3m", "property": "random alloy", "of": {"alloy": "Ag1-xRhx", "x": 0.508}, "method": {"name": "r²SCAN on a special quasirandom cell of 63 atoms, at 0 K and without the entropy of mixing", "program": "The DFT code, and icet 4.0 for the arrangement", "known_error": "In our tests on six alloys of two metals, the mixing energy missed the measured or fitted one by 17 meV per atom on average, and by 48 in Cu–Au."}, "notes": ["Neither end member was found to have moments, and the cell was calculated without spin.", "The distances are means over each shared site's 12 nearest atoms.", "The formation energy is relative to fcc Rh and fcc Ag.", "Our list of phases has no other structure of this formula, so none was compared."], "structure": {"cell": {"a": 3.948}, "sites": [[{"Ag": 0.492, "Rh": 0.508}, "4a", 0, 0, 0]], "relaxed_in": "r²SCAN", "starting_structure": "one between the relaxed Ag and Rh, both begun in the structure of Ag, which is a measured one from the Crystallography Open Database"}, "values": {"mixing_energy_meV_per_atom": 231.8, "interaction_parameter_eV_per_shared_site": 0.927, "formation_energy_eV_per_atom": 0.232, "density_g_per_cm3": 11.37, "volume_Å3_per_atom": 15.38, "volume_above_vegards_law_percent": -0.2, "mean_nearest_neighbour_distances_Å": {"Ag–Ag": 2.8, "Ag–Rh": 2.82, "Rh–Rh": 2.73}}, "ground_state": {"method": "r²SCAN", "program": "dft", "energy_above_hull_meV_per_atom": 232}, "notes_on_the_results": {"notes": ["The mixing energy takes the end members on their usual meshes, and would be 233.0 meV per atom with them on the cell's own k-points. In our tests on small cells of metals, the k-points left errors of up to 4 meV per atom in the mixing energy.", "The structure is the supercell's average, in Ag's symmetry, and the atoms lie up to 0.21 Å from its sites. A learned potential took the relaxation's first steps, and DFT finished it."]}, "run_times": {"this_property": ["r²SCAN single point, 11 runs: from 1 s (1 atom, 8×8×8 k-mesh, spin-polarised) to 17 s (1 atom, 7,560 k-points) on 4 vCPUs, summing to 71 s.", "r²SCAN single point (63 atoms, 120 k-points): 54 min on 16 vCPUs (Intel Xeon).", "r²SCAN relaxation, 6 runs (1 atom): from 4 s (19×19×19 k-mesh, 4 steps) to 17 s (13×13×13 k-mesh, spin-polarised, 5 steps) on 4 vCPUs, summing to 46 s.", "r²SCAN relaxation (63 atoms, 48 k-points, 6 steps): 76 min on 16 vCPUs (AMD EPYC).", "r²SCAN single point with band energies, 2 runs (1 atom): 2 s (14×14×14 k-mesh, bands at 376 k-points) and 4 s (15×15×15 k-mesh, bands at 413 k-points) on 4 vCPUs.", "The learned potential PET-MAD, first guess at the structure, which DFT may not use (1 atom): 12 s on 4 vCPUs (AMD EPYC).", "The learned potential PET-MAD, relaxations of the shaken end members, with the choice of their supercell (63 atoms): 58 s on 4 vCPUs (AMD EPYC).", "icet and the learned potential PET-MAD, search for a special quasirandom structure, and its relaxation to start DFT from (63 atoms): 44 s on 4 vCPUs (AMD EPYC).", "Together these used 35 vCPU-hours.", "Its runs, timed or not, include those on its pure end members."]}}